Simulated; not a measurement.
{"formula": "CuTaF6", "space_group": "C2/m", "property": "refractive index and optical absorption", "method": {"name": "r²SCAN+rVV10 by independent particles, moved to HSE06's gap, without excitons, local fields, phonons or spin–orbit coupling", "program": "dft", "known_error": "In our tests on 54 crystals with direct gaps over 1.2 eV, it missed the refractive index measured below the gap by 3% on average, while Abbe numbers were about a quarter too high, and absorption near the edge was often only half the measured."}, "notes": ["Local fields would lower the index and the absorption most for light polarised perpendicular to its chains.", "The onsets share the error of HSE06's gap. In our tests on nine compounds of Cu with an early transition metal, HSE06 was usually too wide, by 0.3 eV on average, and in two such oxides of Ag it was within 0.25.", "Coordinates of k are in the reciprocal axes of the conventional cell.", "The remaining notes are on the crystal's structure and ground state.", "r²SCAN+rVV10 puts Cu's and Ag's filled d levels too high, so such a compound's gap is typically 1 to 2 eV too narrow, and can close.", "With spin–orbit coupling a gap in r²SCAN+rVV10 is usually too narrow, so it needn't be nearer the real one than the gap without."], "caution": "Some of these results are doubtful; see the notes after them.", "structure": {"cell": {"a": 5.385, "b": 8.102, "c": 4.938, "beta": 94.22}, "sites": [["Cu", "2a", 0, 0, 0], ["Ta", "2d", 0, 0.5, 0.5], ["F", "4i", 0.2083, 0, 0.7049], ["F", "8j", 0.1509, 0.338, 0.7366]], "relaxed_in": "r²SCAN+rVV10", "starting_structure": "a calculated one from the Alexandria database"}, "values": {"refractive_index_at_long_wavelengths": 1.67, "electronic_permittivity": 2.8, "refractive_index_at_589_nm": 1.73, "refractive_index_at_589_nm_by_polarisation": {"along b": 1.61, "at 46° from c": 1.73, "at 41° from a": 1.84}, "birefringence_at_long_wavelengths": 0.155, "birefringence_at_589_nm": 0.222, "abbe_number": 14, "onset_of_direct_absorption_at_1_per_μm_eV": 3.36, "onset_above_band_gap_eV": 0.05, "onset_of_direct_absorption_at_10_per_μm_eV": 3.59, "direct_absorption_at_589_nm_per_μm": 0, "efficiency_of_an_ideal_solar_cell_0.5_μm_thick_by_direct_absorption_percent": 1.9}, "ground_state": {"method": "r²SCAN+rVV10", "program": "dft", "energy_above_hull_meV_per_atom": 91, "magnetic_order": "none"}, "notes_on_the_results": {"notes": ["Every transition is moved up by 1.53 eV, which makes the least direct gap 3.33 eV, as in HSE06. The band gap in HSE06 is 3.31 eV, and without phonons nothing is absorbed between the two.", "The transition across r²SCAN+rVV10's least direct gap, at the zone-boundary point k = (0.5, 0.5, 0), is weak: its Kane energy 2|p|²/m is 0.03 eV, as a mean over polarisations. No transition at that point up to 3.0 eV higher has a mean Kane energy of 1 eV.", "Some polarisation reaches 1 per μm at 3.34 eV, and at 3.53 eV all of them do, a spread of 0.19 eV. The first polarisation lies at 12° from c and the last at 28° from a, 78° apart.", "Up to 10 eV, the mean ε₂, smoothed by 0.1 eV, has peaks of 4.7 at 4.0 eV, 0.30 at 5.7 eV, 5.9 at 9.1 eV and 4.2 at 9.7 eV.", "Spin–orbit coupling, which is left out, narrows the least direct gap by 0.09 eV, and may move the onsets by as much.", "The remaining notes are on the crystal's structure and ground state.", "Another structure of this formula, one built by analogy with a form of AgTaF₆, in space group P4_2/mcm, lies 11 meV per atom below the crystal."]}, "run_times": {"this_property": ["HSE06 single point with band energies (8 atoms, 84 k-points, bands at 6 k-points): 14 s on 16 vCPUs (AMD EPYC).", "r²SCAN+rVV10 single point with independent-particle optics (8 atoms, 180 k-points, 45-point k-mesh for the optics, 66 bands, k·p interpolation between the k-points): 22 s on 4 vCPUs (AMD EPYC).", "r²SCAN+rVV10 single point with independent-particle optics (8 atoms, 180 k-points, 1 k-point for the optics, 17 empty bands): 16 s on 4 vCPUs (AMD EPYC).", "Together these used 6.3 vCPU-minutes."]}}